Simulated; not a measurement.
{"formula": "Dy2O3", "space_group": "Ia-3", "property": "point defect", "of": {"defect": "B on Dy's site", "site": ["Dy", "8a", 0, 0, 0]}, "method": {"name": "HSE06 supercell at one k-point, with the atoms relaxed from where r²SCAN left them after a search in PBEsol, and corrected for its size, with r²SCAN's changes of energy in a larger supercell of 160 atoms", "program": "VASP 6.6.1, with our DFT code for the band gap and the permittivities, and pydefect 0.10.1 for the correction", "known_error": "This sort of defect wasn't checked systematically, but donors' levels deeper than 0.1 eV were 0.3 eV from measured ones on average, and anion vacancies' 0.5 eV; it binds localised holes less deeply than our study in r²SCAN, by up to 2 eV in the widest gaps; those tests had no larger supercell and no relaxation in the hybrid. This method failed a later check on impurities of many sorts, though it would have passed without the cases in Ge. It missed 11 of 52 measured levels, and we allowed at most a fifth. With each missed one put at a band edge, it was off by 17% of the gap on average, and a guess of mid-gap by 24%. That leaves out 54 more, which it hadn't settled or hadn't been run for. Of the 33 in hosts other than Ge it missed 2, and was off by 9%, against that guess's 24%."}, "notes": ["An electron that might trap itself beside it wasn't sought. This B has no valence electron left to give once the defect's charge is 0, so at +4 the further holes are on the host's atoms. Only the nearest neighbours are listed, so longer bonds may be left out. An element's sites are numbered in the order in which the structure lists them.", "The remaining notes are on the crystal's structure and ground state.", "Dy is calculated as trivalent, with its 4f electrons held in the core, so their moment and levels are left out. Its PAW file is pslibrary's, regenerated with an added f projector that was set by agreement with VASP.", "The gap in r²SCAN is usually too narrow, but the 4f levels that are left out, above all Pr's and Tb's, can really lie inside a wide gap, and make the real one narrower still."], "caution": "Some of these results are doubtful; see the notes after them.", "structure": {"cell": {"a": 10.598}, "sites": [["Dy", "8a", 0, 0, 0], ["Dy", "24d", 0.2825, 0, 0.25], ["O", "48e", 0.0986, 0.141, 0.6295]], "relaxed_in": "r²SCAN", "starting_structure": "a calculated one from the Materials Project"}, "values": {"host_band_gap_eV": 5.48, "stable_charges": null, "transition_levels": [{"charges": "+4/+3", "above_valence_band_eV": 0.68, "below_conduction_band_eV": 4.8}, {"charges": "+3/+1", "above_valence_band_eV": null, "below_conduction_band_eV": null}, {"charges": "+1/0", "above_valence_band_eV": 0.96, "below_conduction_band_eV": 4.52}, {"charges": "0/-1", "above_valence_band_eV": 5.11, "below_conduction_band_eV": 0.37}], "capture_of_a_carrier": {"charge_before": 1, "captures": "electron", "zero_phonon_line_eV": 4.52, "relaxation_energy_eV": 1.3, "mean_phonon_energy_meV": 43, "huang_rhys_factor": 30.1, "classical_barrier_to_nonradiative_capture_eV": 2.0, "emission_peak_if_radiative_eV": 3.23, "emission_width_at_300_K_eV": 0.67}}, "ground_state": {"method": "r²SCAN", "program": "our DFT code", "energy_above_hull_meV_per_atom": 0, "magnetic_order_without_4f_moments": "none"}, "notes_on_the_results": {"notes": ["Charges from +4 to −2 were calculated, in a supercell of 80 atoms whose images lie 10.6 Å apart. There, at one mean-value k-point, away from Γ, VASP relaxed 83 defect structures with PBEsol, and then, with r²SCAN, the best at each charge that the defect held. A relaxation stops, often at its first step in the second functional, once it is predicted to gain under 4 meV more in the first or 8 meV in the second, and that gain is counted. One that runs out of steps may have up to 50 meV left. The size correction (after Kumagai and Oba) uses a static permittivity of 12.8. Each of two sites of Dy had its own search through the charges. The numbers here are for the site Dy1, on which the defect costs least in r²SCAN, to within 0.1 eV, in mid-gap.", "VASP then relaxed the perfect cell and eight of the defect's structures in HSE06, on the same lattice. The perfect cell's atoms moved by up to 0.01 Å, which gained 0.01 eV, and the defect's structures were given the same moves beforehand. The valence-band top is the perfect cell's highest level, moved by r²SCAN's step from its k-point to the true top, and the gap of 5.5 eV is HSE06's by our DFT code. The 4f electrons of Dy are held in the core, so any band edge, level or trapping that they would bring is left out.", "At a charge of +2 it was run only without spin, between two states that have spin. So a lower state there may have been missed, and the level that skips it isn't settled.", "With r²SCAN, VASP also relaxed the states that are stable or nearly so in a larger supercell, of 160 atoms whose images lie 15.0 Å apart, and corrected them likewise. That changed their energies by +0.03 eV at +4, +0.04 eV at +3, −0.05 eV at +2, 0.00 eV at +1, +0.05 eV at 0, +0.07 eV at −1 and +0.04 eV at −2. HSE06 wasn't run in that cell, and its energies at those charges are given the same changes.", "As the Fermi level rises through the gap, the defect's charge seems to go from +4 to +3, then +1, then 0, then −1. (+4/+3) lies 0.68 eV above the valence-band top and 4.80 eV below the conduction-band bottom. (+3/+1) isn't settled, and came out 0.77 eV above the valence-band top and 4.71 eV below the conduction-band bottom. It takes more than one electron at once (negative U), and there the charge +2 lies 0.13 eV higher. (+1/0) lies 0.96 eV above the valence-band top and 4.52 eV below the conduction-band bottom. (0/−1) lies 5.11 eV above the valence-band top and 0.37 eV below the conduction-band bottom.", "Counting from the valence-band top, the study from r²SCAN's energies, in the same gap, has (+4/+1) unsettled at 0.49 eV; (+1/0) at 1.33 eV; (0/−1) at 5.04 eV. That study's energy at a charge of +1 isn't plain r²SCAN's, whose self-interaction tends to spread a carrier. The trapped hole's energy is taken from its orbital, as calculated in the same structure without that carrier.", "At a charge of 0, it has 3 O at 1.39 to 1.42 Å, where Dy had 6 O at 2.28 Å (of which 3 O are now 3.44 to 3.64 Å away), and lies 1.2 Å off the site. At a charge of −1, with one unpaired electron and 65% of the atoms' spin on three Dy, it has 3 O at 1.38 to 1.42 Å, where Dy had 6 O at 2.28 Å (of which 3 O are now 3.37 to 3.66 Å away), and lies 1.3 Å off the site. At a charge of +1, with one unpaired electron and 79% of the atoms' spin on one O, it has 3 O at 1.39 to 1.42 Å, where Dy had 6 O at 2.28 Å (of which 3 O are now 3.44 to 3.55 Å away), and lies 1.2 Å off the site. At a charge of +3, with one unpaired electron and 90% of the atoms' spin on two O, it has 4 O at 1.38 to 2.45 Å, where Dy had 6 O at 2.28 Å (of which 2 O are now 3.19 to 3.58 Å away), and lies 1.2 Å off the site, and one O atom has moved 1.6 Å towards the defect's site, and two O have formed a bond of 1.33 Å. At a charge of +4, it has 4 O at 1.40 to 2.32 Å, where Dy had 6 O at 2.28 Å (of which 2 O are now 3.04 Å away), and lies 1.2 Å off the site, and one O atom has moved 2.0 Å off its site, and two O have formed a bond of 1.45 Å.", "At a charge of +2 it can rearrange, but the best such structure that was found misses being stable by 0.13 eV where it comes nearest: it has 4 O at 1.50 to 1.54 Å, where Dy had 6 O at 2.28 Å (of which 2 O are now 2.52 to 3.53 Å away), and lies 0.8 Å off the site, and one O atom has moved 2.0 Å towards the defect's site, and two O have formed a bond of 1.48 Å.", "The defect's own relaxation in HSE06 gained 0.05 eV at +4, 0.10 eV at +3, 0.03 eV at +2, 0.03 eV at +1, 0.02 eV at 0, 0.04 eV at −1 and 0.04 eV at −2. With self-interaction taken out, the study in r²SCAN traps a hole 1.33 eV from the valence-band top, at a charge of +1. Methods can differ by half an eV or more on such a carrier, even on one structure.", "At a charge of +1 the defect can capture an electron from the conduction-band bottom, which frees 4.52 eV. The atoms then move, by 3.5 amu^½ Å in mass-weighted distance, and give 1.30 eV to phonons, so the emission peaks at 3.23 eV. Of that relaxation, 0.32 eV is the correction for the cell's size, mostly for the ions' polarisation beyond it. The motion and its forces are only those within the cell. By the forces that set off that motion, the phonons' mean energy is 43 meV, and so the Huang–Rhys factor is 30. That makes the band 0.56 eV wide at half its height in the cold, and 0.67 eV at 300 K. The two states' parabolas cross 2.0 eV up, which is the classical barrier to capture without light. Any error in HSE06's gap passes into these energies. Stiff modes rule the phonons' mean energy, so the Huang–Rhys factor is a lower bound. In our one test, HSE06 put the emission of C in GaN 0.6 eV too low.", "The levels on the other site are only for information, and are from r²SCAN's energies in the first supercell, counted from HSE06's valence-band top. On Dy2 it costs 0.01 eV less in mid-gap, and has (+4/+3) at 0.67 eV; (+3/+1) unsettled at 0.67 eV; (+1/0) at 1.27 eV; (0/−1) at 4.67 eV; (−1/−2) at 4.90 eV.", "In the study in r²SCAN, the last hole at a charge of +4 is bound hardly more deeply, if at all, than one that traps itself in the perfect crystal, which gains 0.48 eV with its self-interaction avoided. So it may belong or pass to the host, and that charge may not be stable. HSE06 often makes so wide a gap too narrow, by a few tenths of an eV or, in the widest, by over 2 eV, so levels may lie further from one edge or both than is given, and one just inside the true gap may be missed.", "This defect has no settled list of stable charges in HSE06 or DD-RSH-CAM, so the functionals aren't compared on those, or on whether it has donor or acceptor levels. Of the levels that can be compared, (+1/0) differs most: r²SCAN, HSE06 and DD-RSH-CAM put it 24%, 18% and 34% of the way up their gaps, and differ by 16% of the gap. Levels that aren't settled in r²SCAN, HSE06 or DD-RSH-CAM are left out of this comparison, and the functionals may differ more on those. These results aren't independent: each hybrid starts from r²SCAN's structures and spins and tries no other charge, and r²SCAN takes HSE06's band edges.", "The remaining notes are on the crystal's structure and ground state.", "Only estimates put some other structures of this formula higher, so one may still be lower. They rest partly on a stored DFT result in VASP's r²SCAN+rVV10, shifted by a fit to the scale of our DFT code's r²SCAN, and partly on a structure that a learned potential relaxed, and DFT didn't."]}, "run_times": {"this_property": ["Our DFT code, r²SCAN single point (40 atoms, 3×3×3 k-mesh): 10 s on 4 vCPUs (AMD EPYC).", "Our DFT code, HSE06 single point with band energies (40 atoms, 2×2×2 k-mesh, bands at 2 k-points): 2.6 min on 16 vCPUs (AMD EPYC).", "Our DFT code, r²SCAN single point with band energies (40 atoms, 32 k-points, bands at 4 k-points): 18 s on 4 vCPUs (AMD EPYC).", "Our DFT code, r²SCAN DFPT Γ-point phonons, permittivity and Born charges with their ground state (40 atoms, 3×3×3 k-mesh): 9.3 min on 16 vCPUs (AMD EPYC).", "pydefect, finite-size charge corrections, 119 runs: 2 to 5 s each on 4 vCPUs, summing to 4.9 min.", "Its runs, timed or not, include those on the perfect crystal, and the semilocal search for the defect's structures."]}}